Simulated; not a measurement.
{"film": "amorphous In–Mg–Zn oxide (In:Mg:Zn = 3:1:2)", "defect": "one added H", "series": "Added H atoms in amorphous In–Mg–Zn oxide (In:Mg:Zn = 3:1:2), from site to site", "method": "Plane-wave PAW DFT in our DFT code, at the one k-point (¼, ¼, ¼) and at the film's own fixed lattice. r²SCAN found the structures, with the middle of a smooth cutoff at 330 eV in the searches and then at 540 eV. HSE06, DD-PBE0 and HISS are single points at those structures, at 510 eV. DD-PBE0 has 1/ε∞ = 0.265 of exact exchange, by the film's calculated ε∞, and HISS is a double range-separated hybrid. An even number of electrons was relaxed without spin, and then tested for a lower magnetic state in r²SCAN, but in the hybrids only at saddles with a narrow gap. \"HSE06, relaxed\" is no single point, but has each structure converged again in HSE06. At each charge DFT relaxed starting structures about the site, and for a full shell that stayed there a learned potential proposed more. The lowest form at the site was taken, which needn't be the lowest in the cell. Where hops were searched, it then settled, step by step, into any lower minimum that it reaches with its electrons kept, either over less than 0.2 eV or, if that minimum is no hop away, by a way no higher than its lowest hop. Values are for the settled form unless they say otherwise. H was searched throughout one sphere, of radius 3.5 Å about an O, so its forms lie at different places. At +1 it's a hydroxyl. At −1 it was searched as H⁻ on metal, and separately as a hydroxyl beside two electrons that metals trap within 4.2 Å of the H, and a level takes the lower of those in each method unless it says otherwise. That second search mostly began by drawing two metals together as the O between them made way, or by making room for a lone pair on any Sn, Sb or Ge. It had no learned potential, hops or settling, so how fast its form arises is unknown, and charge 0 wasn't started from it. A formation energy has the Fermi level at the conduction edge, counts O from ½O₂ and H from ½H₂ at rest, and has Kumagai and Oba's correction for a charge's images. A level (q/q′) is the Fermi level at which those charges tie. Levels are counted from the same method's conduction edge in the perfect cell, with its atoms at rest, so a negative one is in the gap and a positive one in the band. That edge is at Γ, from a 2×2×2 mesh. Electrons that spread over more than a quarter of the atoms are the band's, and give no value. Atoms' shares and charges, lengths and harmonic wavenumbers are r²SCAN's. A free energy adds the ideal gas and three modes for each atom that comes or goes, and no other change in the film's vibrations or edges. To see whether the glass itself had relaxed, each full shell's form was undone, with any missing O put back in the best of up to 25 holes. A form one hop away wasn't, and may include such a gain. It's the end of one of the lowest few hops, and others may end lower. A metal counts as bonded to O and to H within 2.65 and 2.45 Å for In, 2.65 and 2.45 Å for Mg and 2.5 and 2.25 Å for Zn. A bond to O is broken or made if it passes that by 0.15 Å on both sides. Coordinates are in Å from the O, the vacant site, the H or the middle of two H.", "film's_making": "The film is modelled by 6 cubic and periodic cells of 162 atoms, with no surface and no hydrogen of their own. They're fully oxidised (In at +3, Mg at +2, Zn at +2), so no cation dopes them, and they have no carriers. A learned potential cooled each from a melt, at 30 K/ps from 1,900 to 700 K, at no pressure. Its cations began mixed at random, and cells so small can't show whether they would separate. 1 more of this film's cells was dropped for beginning to crystallise. r²SCAN relaxed the cells to zero pressure, though a cube keeps a shear stress, mostly of 1 to 2 GPa, and aged them: it put a vacancy (neutral, and +2) or a proton at each O, or a hydride beside each metal atom, relaxed, undid that and relaxed again, and kept forms that were over 0.04 eV lower with no O–O or metal–metal bond. A wider search can still find lower ones. A sputtered or ALD film isn't made so, and its structure may differ.", "known_errors": "A random sample of defects was repeated, across some tens of amorphous oxides of In or Sn with various other cations. At the same structures, 34 r²SCAN levels differed in VASP by 0.03 eV, and 70 formation energies by 0.05 (root mean squares; 2 and 4% of the gap). From each method's conduction edge, 136 levels lay on average 0.53 eV higher in r²SCAN than in the RPA with G₀W₀'s edge, and 0.38 higher in HSE06 (20 and 14% of G₀W₀'s gap). DD-PBE0's and HISS's differed from the RPA's by 2 and 4% of it (root mean squares), though their gaps are 19 and 23% wider. None of those was a one-electron level, or that of a hydroxyl's own search. At 16 sites in ten oxides with other cations than In, Ga and Zn, about 50% more starts were added to r²SCAN's search for a hydroxyl at −1. Fourteen kept their energy within 0.05 eV. One came out 0.09 eV higher, and one 0.74 lower, which lowers its level by about a third of r²SCAN's gap. The following tests are of the same methods in amorphous In–Ga–Zn oxides. At 34 sites r²SCAN's search was repeated with twice the effort and another seed. Of their 60 forms, 49 kept their energy within 0.05 eV. Seven came out lower, by up to 0.4 eV (about 30% of r²SCAN's gap), and four higher, by up to 0.75. Forms in five compositions were relaxed again in cells eight times as large, in r²SCAN at the lower cutoff and with no new search. Some bare vacancies then gave their electrons to the band, and fell by 0.4 to 1.5 eV (30% of r²SCAN's gap or more), so the small cell can hold forms that a film wouldn't. They were all three neutral ones whose filled level lay within 0.3 eV of the conduction edge, three of 13 from there to 0.7, and seven of nine at +1 within 0.6, but none of 13 deeper forms. With electrons kept at the defect, 39 levels moved by 0.05 eV (root mean square; 4% of that gap), and 81 formation energies by 0.06, but 20 others, in which more than five atoms move over 0.5 Å, by 0.18 (15%). Those tests were made before the hydroxyl was searched at −1. With about twice the starts its energy stayed within 0.05 eV at 17 of 24 sites, fell at six, by up to 0.3 eV (about 25% of r²SCAN's gap), and rose at one, by 0.4. A site then also starts from the whole cell's other minima, which lowered about one in eight, by a median of 0.3 eV and up to 1.2. Others may be missed by as much. In cells eight times as large, 20 forms with two electrons trapped beside one H were relaxed again too. Five of the nine whose filled level lay over r²SCAN's conduction edge or within 0.3 eV of it gave them to the band, but none of 11 deeper ones. With their electrons kept, their levels moved by 0.05 eV (root mean square; 3% of r²SCAN's gap). With the hydroxyl, 13 r²SCAN levels differed in VASP by 0.02 eV (2% of the gap), and 11 lay on average 0.57 eV over the RPA's, HSE06's 0.36 over, DD-PBE0's 0.04 under and HISS's 0.06 over (19, 12, 1 and 2% of G₀W₀'s gap). The correction for images puts its whole charge at the H, which by a model of two point charges lowers its level by about 0.02 eV.", "lab_check": "Nothing that this method gives for defects in this film has been checked against measurements. Against six measured amorphous oxides with Sn or Mg, HSE06's gaps were on average 31% too narrow, and HISS's and DD-PBE0's 12 and 15% off (root mean squares). What follows is of the same method in oxides of In, Ga and Zn alone. We found no measured thermodynamic level or formation energy of this defect in an amorphous film, so those and their trends with composition are unchecked. r²SCAN and HSE06 make H a shallow donor in crystalline ZnO, In₂O₃ and β-Ga₂O₃, as H or muonium is observed to be, while DD-PBE0 and HISS put its (+1/−1) level 0.3 eV under β-Ga₂O₃'s conduction edge. In dense amorphous InGaZnO₄ each method makes the lowest H⁺ stabler than the lowest H⁻ up to the conduction edge, in all eight cells, and in HSE06 no neutral atom was stable at any of 58 sites, as measured carriers and muons imply. A hydroxyl beside two trapped electrons, which was searched after that check, is stabler than the cell's lowest H⁺ at the edge in one of them in DD-PBE0 and HISS, and in none in r²SCAN or HSE06. With no bar set, H⁻'s filled level there (at the 50 or so sites where it stood out from the valence band) was on average 27% shallower in HSE06 than a measured state that grows with H but may be OH's, and 3 to 6% deeper in HISS and DD-PBE0. Five of hydrogen's harmonic wavenumbers in crystalline ZnO and In₂O₃ were 5.3% from measured ones in r²SCAN (root mean square, with the stretches' anharmonicity taken out), which just misses our bar of 5%. HSE06's gap of amorphous InGaZnO₄ is 21% under measured ones, and DD-PBE0's and HISS's are 8 to 9% over.", "cell": {"atoms": "In36 Mg12 Zn24 O90", "side_Å": 12.67, "film's_density_g/cm³": 5.93}, "site": "cell 2, site 137, an O that was chosen at random, apart from its cell's others", "cell's_gap_eV": {"r²SCAN": 1.27, "HSE06": 2.3, "DD-PBE0": 3.13, "HISS": 3.19, "HSE06, relaxed": 2.34}, "calculated_static_permittivity_in_the_correction": 13.3, "charges": [{"charge": "+1", "starting_structures": "55, of which 11 went to another place or bonding", "hydrogen_is": "a hydroxyl", "hydrogen": [{"nearest_O_Å": 1.009, "next_O_Å": 1.61, "between_those_O_Å": 2.61, "nearest_O's_metals": "Mg at 1.99 Å (4 O), Mg at 2.06 Å (5 O), In at 2.22 Å (6 O)", "Bader_charge_e": 0.61}], "from_the_chosen_site_Å": 4.41, "film's_change": {"furthest_move": "Zn by 0.90 Å", "move_over_0.5_Å": "1 Zn, 2 O and 1 In", "bonds_broken": "1 In–O and 3 Zn–O", "bonds_made": "1 In–O and 1 Zn–O"}, "atoms_within_3.5_Å_xyz": "H 0.00 0.00 0.00; O -0.68 0.36 0.65; O 1.15 -0.25 -1.10; Mg -0.03 2.31 0.58; Mg -0.19 -0.51 2.37; Zn 0.87 -2.17 -1.13; In -0.12 0.54 -2.61; In -2.53 0.71 -0.52; O -1.95 -0.66 -2.08; O -1.22 2.14 -1.65; In 2.90 0.80 -0.34; O 1.73 2.52 -0.34; O 1.79 -0.90 2.34; O -0.75 -3.10 -0.45; O 0.52 2.18 2.50", "H's_wavenumbers_cm⁻¹": [2856, 1207, 1037], "formation_energy_eV": {"r²SCAN": -1.29, "HSE06": -1.17, "DD-PBE0": -0.83, "HISS": -0.9, "HSE06, relaxed": -1.14}, "of_which_the_images'_correction_in_r²SCAN_eV": 0.14, "to_add_for_a_free_energy_eV": {"for its H, against 0.05 bar of H₂": {"100 °C": 0.43}}}, {"charge": "0", "searched_without": "any start from the hydroxyl beside trapped electrons, which with one electron may be a form too, and the lowest", "starting_structures": "2, of which 1 trapped their charge elsewhere in the film and 1 gave electrons to the conduction band", "no_form": "r²SCAN found none here, and the hybrids weren't tried."}, {"charge": "−1", "searched_as": "H⁻ on metal", "starting_structures": "45, of which 8 went to another place or bonding and 18 gave electrons to the conduction band", "hydrogen_is": "H on metal", "hydrogen": [{"nearest_O_Å": 2.435, "its_metals": "In at 1.78 Å (5 O), In at 1.81 Å (5 O)", "Bader_charge_e": -0.44}], "from_the_chosen_site_Å": 3.12, "film's_change": {"furthest_move": "O by 1.90 Å", "move_over_0.5_Å": "3 O and 1 Mg", "bonds_broken": "2 In–O, 1 Mg–O and 1 Zn–O", "bonds_made": "2 In–O, 1 Mg–O and 1 Zn–O"}, "atoms_within_3.5_Å_xyz": "H 0.00 0.00 0.00; In -1.27 -0.30 1.20; In 0.00 0.42 -1.76; O 0.43 0.56 2.33; O 2.18 0.06 -1.22; In 2.29 0.25 1.03; O 0.19 -1.84 -2.04; O -0.10 2.53 -1.34; O -2.73 1.12 0.02; O -2.18 -1.99 -0.03; O -0.25 -1.86 2.34; O 2.23 -1.92 0.85; O -1.90 0.14 -2.61; O 1.96 2.47 0.87; In 2.18 -2.14 -1.32; Zn 0.46 2.49 2.18", "H's_wavenumbers_cm⁻¹": [1936, 965, 460], "formation_energy_eV": {"r²SCAN": 1.48, "HSE06": 1.42, "DD-PBE0": 1.07, "HISS": 1.08, "HSE06, relaxed": 1.39}, "of_which_the_images'_correction_in_r²SCAN_eV": 0.07, "a_lower_form_one_hop_away": {"hop": "from H on metal to a hydroxyl", "barrier_in_r²SCAN_eV": 0.88, "formation_energy_eV": {"r²SCAN": 1.4, "HSE06": 1.23, "DD-PBE0": 0.89, "HISS": 1.04, "HSE06, relaxed": 1.19}}, "to_add_for_a_free_energy_eV": {"for its H, against 0.05 bar of H₂": {"100 °C": 0.32}}}, {"charge": "−1", "searched_as": "a hydroxyl beside two trapped electrons", "starting_structures": "102, of which 13 went to another place or bonding, 65 gave electrons to the conduction band and 8 trapped their charge elsewhere in the film", "hydrogen_is": "a hydroxyl", "hydrogen": [{"nearest_O_Å": 1.031, "next_O_Å": 1.54, "between_those_O_Å": 2.57, "nearest_O's_metals": "In at 2.21 Å (5 O), In at 2.23 Å (5 O), In at 2.25 Å (6 O)", "Bader_charge_e": 0.62}], "trapped_electrons": {"of_the_highest_filled_level": "In with 4 O has 24% (and gains 0.79 e), In with 5 O has 10% (and gains 0.28 e)", "closest_of_those_metals": "In–In at 2.78 Å, against 3.26 in the perfect film"}, "from_the_chosen_site_Å": 0.98, "film's_change": {"furthest_move": "O by 2.31 Å", "move_over_0.5_Å": "4 O and 2 Zn", "bonds_broken": "7 In–O and 2 Zn–O", "bonds_made": "4 In–O, 1 Mg–O and 1 Zn–O"}, "atoms_within_3.5_Å_xyz": "H 0.00 0.00 0.00; O -0.31 0.44 0.88; O 0.57 -0.72 -1.24; Zn -0.78 -2.22 -0.57; In 1.61 0.41 1.97; In -1.67 1.98 0.00; Mg 1.98 -1.69 -0.33; O 2.52 0.83 0.01; O -1.10 1.57 -1.88; Mg 1.88 1.02 -1.93; In -2.03 -0.38 2.10; In -0.71 -0.28 -2.89; O -2.13 -1.98 0.82; O 1.94 -1.78 1.68; O -2.07 -1.71 -1.91; O -3.19 0.72 0.61; O 0.66 -3.37 -0.10", "H's_wavenumbers_cm⁻¹": [2450, 1272, 1140], "trapped_electrons'_Kohn–Sham_level_eV": {"r²SCAN": -0.39, "HSE06": -0.98, "DD-PBE0": -1.74, "HISS": -1.52, "HSE06, relaxed": -1.01}, "formation_energy_eV": {"r²SCAN": 0.83, "HSE06": 0.55, "DD-PBE0": 0.19, "HISS": 0.17, "HSE06, relaxed": 0.48}, "of_which_the_images'_correction_in_r²SCAN_eV": 0.07, "relaxed_at_+1,_in_r²SCAN_at_the_lower_cutoff": {"over_the_form_given_at_+1_eV": 1.57, "film's_furthest_atom_from_its_first_place_Å": 2.08}}], "level_(+1/−1)_from_the_conduction_edge_eV": {"r²SCAN": 1.06, "HSE06": 0.86, "DD-PBE0": 0.51, "HISS": 0.54, "HSE06, relaxed": 0.81}, "that_level_with_each_form_at_−1_eV": {"searched as H⁻ on metal": {"r²SCAN": 1.39, "HSE06": 1.3, "DD-PBE0": 0.95, "HISS": 0.99, "HSE06, relaxed": 1.27}, "searched as a hydroxyl beside two trapped electrons": {"r²SCAN": 1.06, "HSE06": 0.86, "DD-PBE0": 0.51, "HISS": 0.54, "HSE06, relaxed": 0.81}}, "that_level_with_the_lower_forms_one_hop_away_eV": {"r²SCAN": 1.06, "HSE06": 0.86, "DD-PBE0": 0.51, "HISS": 0.54, "HSE06, relaxed": 0.81}, "stable_charge_at_the_conduction_edge,_before_any_hop": {"r²SCAN": "+1", "HSE06": "+1", "DD-PBE0": "+1", "HISS": "+1", "HSE06, relaxed": "+1"}, "those_methods_agree_on_it": true, "notes": ["At charge +1, it settled outside the places or the bonding that were searched, and the values are for where it went.", "At charge +1, the film doesn't go back once the defect is undone, but in r²SCAN stays 0.05 eV over where it began.", "In the first form at −1, the film doesn't go back once the defect is undone, but in r²SCAN stays 0.99 eV over where it began.", "In the second form at −1, a start whose charge was trapped further off, and so doesn't count as this defect's, lay 0.3 eV lower in the search.", "In the second form at −1, the film doesn't go back once the defect is undone, but in r²SCAN stays 1.41 eV over where it began."], "note_on_the_runs": "A run of rough relaxations has up to four, with the time of all and the steps of the longest.", "run_times": ["rough r²SCAN relaxations of a search, in our DFT code, 61 runs (162 to 163 atoms): 52 to 1,802 s each on 4 vCPUs (AMD EPYC, Intel Xeon).", "relaxations with a learned potential, and not DFT, 2 runs (163 atoms): 3 to 7 s each on one shared H100.", "r²SCAN relaxation and single point, in our DFT code, 7 runs (162 to 163 atoms): 164 to 659 s each on 8 vCPUs (AMD EPYC, Intel Xeon).", "single points in HSE06, DD-PBE0, HISS, with the search for lower states, in our DFT code, 4 runs (162 to 163 atoms): 588 to 1,575 s each on 16 vCPUs (AMD EPYC, Intel Xeon).", "HSE06 relaxation and single point, in our DFT code, 4 runs (162 to 163 atoms): 340 to 500 s each on 16 vCPUs (AMD EPYC, Intel Xeon).", "r²SCAN force constants by finite differences, in our DFT code, 3 runs (163 atoms): 191 to 381 s each on 8 vCPUs (AMD EPYC).", "the molecule H₂ in each method, in our DFT code (2 atoms): 104 s on one H200.", "single points in r²SCAN, HSE06, DD-PBE0, HISS, with the search for lower states, in our DFT code (162 atoms): 2,436 s on 32 vCPUs (AMD EPYC).", "single points in HSE06, with the search for lower states, in our DFT code (162 atoms): 1,308 s on 32 vCPUs (Intel Xeon)."]}